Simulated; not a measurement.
{"formula": "MgZnSe2", "space_group": "Cm", "property": "self-trapping of a carrier as a small polaron", "of": {"carrier": "electron"}, "method": {"name": "r²SCAN+rVV10 supercell at one k-point, searched from several distortions in PBEsol, with the carrier's self-interaction avoided by taking its energy from an orbital of the distorted, neutral cell and its forces from a run with a twentieth of it", "program": "VASP 6.6.1, with our DFT code for the permittivities", "known_error": "In 34 cases in oxides and halides, of which only three were free holes, it agreed with measurement on whether a carrier traps itself."}, "notes": ["A starting distortion around a single atom was calculated for Zn, and for no other element.", "Only a few of the crystal's bonds and sites were distorted, so a trap elsewhere isn't ruled out.", "The remaining notes are on the crystal's structure and ground state.", "The gap in r²SCAN+rVV10 is typically 20 to 30% too narrow, by our tests."], "caution": "Some of these results are doubtful; see the notes after them.", "values": {"trapping_energy_eV": 0.0}, "structure": {"cell": {"a": 13.558, "b": 4.078, "c": 7.106, "beta": 99.82}, "sites": [["Mg", "2a", 0, 0, 0], ["Mg", "2a", 0.2461, 0, 0.7402], ["Zn", "2a", 0.4944, 0, 0.492], ["Zn", "2a", 0.7483, 0, 0.2495], ["Se", "2a", 0.1913, 0, 0.0683], ["Se", "2a", 0.4371, 0, 0.8005], ["Se", "2a", 0.6781, 0, 0.5452], ["Se", "2a", 0.932, 0, 0.3161]], "relaxed_in": "r²SCAN+rVV10", "starting_structure": "a calculated one from the Alexandria database"}, "ground_state": {"method": "r²SCAN+rVV10", "program": "our DFT code", "energy_above_hull_meV_per_atom": 26, "magnetic_order": "none"}, "notes_on_the_results": {"notes": ["The supercell has 48 atoms, and its images lie 10.8 Å apart. In that cell, at one mean-value k-point, away from Γ, VASP relaxed three starting distortions with PBEsol, in which none bound the electron, and then the likeliest of them with r²SCAN+rVV10. In r²SCAN+rVV10, at that k-point, the undistorted cell's lowest empty orbital is 60% on Se, 31% on Zn and 9% on Mg, counting only what lies within spheres about the atoms, which would miss much of it if it is s-like.", "No self-trapped electron was found. From the likeliest starting structure it spread too far to count as localised in both functionals, even when the forces that it exerts on the atoms were artificially increased. So the trapping energy is given as 0. A large polaron, wider than the cell, isn't ruled out.", "Another form of this crystal is 2 meV per atom lower, so this one may be unstable to a distortion that this supercell can't hold."]}, "run_times": {"this_property": ["Our DFT code, r²SCAN single point, 2 runs (8 atoms): 10 s (60 k-points) and 20 s (225 k-points) on 4 vCPUs (AMD EPYC).", "Our DFT code, r²SCAN single point with band energies, 2 runs (8 atoms, 60 k-points): 9 s (bands at 5 k-points) and 25 s (bands at 108 k-points) on 4 vCPUs (AMD EPYC).", "Our DFT code, r²SCAN DFPT Γ-point phonons, permittivity and Born charges with their ground state (8 atoms, 80 k-points, further k-points of its own for the field's response): 43 s on 16 vCPUs (AMD EPYC).", "pydefect, finite-size charge corrections: 2 s on 4 vCPUs (Intel Xeon)."]}}